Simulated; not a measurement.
{"formula": "Cs4IrO4", "space_group": "C2/m", "property": "Mössbauer parameters", "of": {"nucleus": "193Ir"}, "method": {"name": "r²SCAN", "program": "our DFT code", "known_error": "These runs use our DFT code's usual PAW data, as the ground state did."}, "notes": ["The hyperfine field rests on the calculated magnetic order, leaves out its orbital and dipolar parts, which can be as large, and isn't given as a value. It has hardly been tested at this nucleus, and may be several times off.", "Spin–orbit coupling is left out, which can move the gradients at and beside Ir. In our tests it moved some heavy elements' by next to nothing, and Bi's in Bi₂Se₃ by over half.", "The gradients are those of the magnetic state, whose order, uneven filling of the orbitals or slight distortion can give a site a gradient or an asymmetry that the structure's symmetry forbids.", "The gradient at Ir depends on how its open d shell is filled, which spin–orbit coupling, left out here, can change. In our tests on four salts of Fe with nearly degenerate d orbitals, the splittings were mostly 1.6 to 3 times too large.", "The remaining notes are on the crystal's structure and ground state.", "The magnetic orders were compared without spin–orbit coupling, which is strong on Ir, and can change which is lowest.", "r²SCAN can choose the wrong magnetic order, or give one to a crystal that really has none."], "caution": "The crystal's structure or ground state is in some doubt; see the notes after the results.", "values": {"sites": {"Ir": {"isomer_shift_mm_per_s": 1.72, "quadrupole_splitting_mm_per_s": 8.17, "Vzz_1e21_V_per_m2": 53.0, "asymmetry": 0.0, "Vzz_axis": "at 90° to its shortest bond (to O)", "contact_hyperfine_field_T": null}}}, "structure": {"cell": {"a": 10.432, "b": 6.727, "c": 6.739, "beta": 109.06}, "sites": [["Cs", "4i", 0.1907, 0, 0.5872], ["Cs", "4i", 0.3843, 0, 0.1559], ["Ir", "2a", 0, 0, 0], ["O", "8j", 0.108, 0.2014, 0.1797]], "relaxed_in": "r²SCAN", "starting_structure": "a calculated one from the Materials Project"}, "ground_state": {"method": "r²SCAN", "program": "our DFT code", "energy_above_hull_meV_per_atom": 0, "magnetic_order": "antiferromagnetic"}, "notes_on_the_results": {"notes": ["The parameters are for atoms at rest. Velocities are for the γ ray of 73 keV. The splitting has the sign of eQVzz, for the ground level's tabulated quadrupole moment Q of +751 mb (Stone, IAEA, INDC(NDS)-0833, 2021).", "At Ir the calculation gives a contact hyperfine field of size 78.9 T.", "By Löwdin's projections in our DFT code, Ir's d orbitals hold 6.94 electrons, and dxy + dx²−y² − (dxz + dyz)/2 − dz² is −0.71, with z along the axis of Vzz. These counts move charge from anions to cations, so they compare only between sites with like neighbours, and to about 0.03 electron. A positive imbalance makes Vzz more positive, but uneven p orbitals, which aren't counted, often outweigh it.", "The isomer shift is against Ir metal, from the density at the nucleus by a straight line that is fitted to the measured shifts of 7 sites. So few sites make the known error itself unsure, and five of them are complex ions, which we calculated in salts of our own choice.", "The remaining notes are on the crystal's structure and ground state.", "An estimate puts this formula's other structure higher. It rests on a stored DFT result in VASP's r²SCAN, shifted by a fit to the scale of our DFT code's r²SCAN. Only the shift depends on a structure that a learned potential relaxed.", "Without a U, the gap in r²SCAN of a compound with moments on an open d shell can be several times too narrow."]}, "run_times": {"this_property": ["Our DFT code, r²SCAN single point with electric field gradients (18 atoms, 90 k-points, spin-polarised): 64 s on 4 vCPUs (Intel Xeon).", "Our DFT code, r²SCAN single point (18 atoms, 90 k-points, spin-polarised): 25 s on 16 vCPUs (AMD EPYC).", "Together these used 11 vCPU-minutes."]}}